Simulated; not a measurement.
{"formula": "HfBe5", "space_group": "P6/mmm", "property": "Seebeck coefficient against doping and temperature", "of": {"carriers": "holes"}, "method": {"name": "Boltzmann equation at a constant relaxation time, on r²SCAN's bands with spin–orbit coupling", "program": "The DFT code and BoltzTraP2 26.3.1", "known_error": "In our tests on six undoped semimetals at 300 K, it had the wrong sign in four, and missed the measured coefficients by 9 to 177 μV/K. In later tests with the DFT code on ScAs and WSi₂, whose bands overlap by over 1 eV, it had the right signs, and missed their small coefficients by up to 7 μV/K. Our only test on a doped crystal whose bands overlap by over 0.1 eV in r²SCAN was Cu₃SbSe₄, which is really a semiconductor, and there it missed measured coefficients by up to 340 μV/K."}, "notes": ["Each mass is that of one parabolic band with as many holes and the same conductivity or Seebeck coefficient. Those are of the holes alone, and count the undoped crystal's own among them.", "The values without an axis are for grains of all orientations side by side.", "While one sign of carrier conducts, the coefficient depends on how the relaxation time changes with energy, and not on its length. The second set of values has scattering in proportion to the density of states, which in doped crystals missed measurements by more, nearly always falling short, and sometimes had the wrong sign. Among undoped semimetals it had the measured sign in CoSi, NbP, NbAs, TaAs and ScAs, but on r²SCAN's bands not in Fe₂VAl.", "Doping only moves the Fermi level in the static crystal's bands, which is crude at 10²¹ per cm³. Phonon drag and polarons are left out, and whether the crystal can be so doped or so heated isn't calculated."], "caution": "Some of these results are doubtful; see the notes after them.", "values": {"net_doping_per_cm3": [1e+18, 1e+19, 1e+20, 1e+21], "seebeck_coefficient_microvolt_per_K": {"300 K": [10, 10, 10, 10], "600 K": [16, 16, 16, 17], "900 K": [17, 17, 17, 20]}, "seebeck_coefficient_with_scattering_by_density_of_states_microvolt_per_K": {"300 K": [-14, -13, -12, 6], "600 K": [-11, -11, -10, 3], "900 K": [-10, -10, -9, 0]}, "seebeck_coefficient_by_axis_microvolt_per_K": {"a": {"300 K": [10, 10, 10, 9], "600 K": [15, 15, 15, 16], "900 K": [16, 16, 16, 18]}, "c": {"300 K": [10, 10, 10, 12], "600 K": [17, 17, 18, 20], "900 K": [19, 19, 20, 24]}}, "conductivity_over_relaxation_time_1e18_per_ohm_m_s": {"300 K": [290, 290, 290, 310], "600 K": [290, 290, 290, 310], "900 K": [300, 300, 300, 310]}, "conductivity_over_relaxation_time_by_axis_1e18_per_ohm_m_s": {"a": {"300 K": [290, 290, 290, 310], "600 K": [290, 290, 290, 310], "900 K": [300, 300, 300, 310]}, "c": {"300 K": [290, 290, 290, 300], "600 K": [290, 290, 290, 310], "900 K": [300, 300, 300, 310]}}, "undoped_seebeck_coefficient_microvolt_per_K": {"300 K": 10, "600 K": 16, "900 K": 17}, "undoped_seebeck_coefficient_with_scattering_by_density_of_states_microvolt_per_K": {"300 K": -14, "600 K": -11, "900 K": -10}, "undoped_seebeck_coefficient_by_axis_microvolt_per_K": {"a": {"300 K": 10, "600 K": 15, "900 K": 16}, "c": {"300 K": 10, "600 K": 17, "900 K": 19}}, "undoped_conductivity_over_relaxation_time_1e18_per_ohm_m_s": {"300 K": 290, "600 K": 290, "900 K": 300}, "undoped_conductivity_over_relaxation_time_by_axis_1e18_per_ohm_m_s": {"a": {"300 K": 290, "600 K": 290, "900 K": 300}, "c": {"300 K": 290, "600 K": 290, "900 K": 300}}, "undoped_carriers_of_each_sign_per_cm3": {"300 K": 2.1e+21, "600 K": 2.2e+21, "900 K": 2.3e+21}, "fermi_level_below_the_valence_band_top_eV": {"300 K": [0.6, 0.6, 0.6, 0.64], "600 K": [0.59, 0.59, 0.6, 0.63], "900 K": [0.59, 0.59, 0.59, 0.63]}, "conductivity_mass_in_electron_masses": {"300 K": [0.36, 0.36, 0.36, 0.42], "600 K": [0.38, 0.39, 0.39, 0.43], "900 K": [0.42, 0.42, 0.42, 0.45]}, "seebeck_mass_in_electron_masses": {"300 K": [1.8, 1.8, 1.8, 1.9], "600 K": [1.8, 1.8, 1.8, 1.8], "900 K": [1.7, 1.7, 1.7, 1.8]}, "highest_power_factor_over_relaxation_time_1e10_W_per_m_K2_s": {"300 K": 3.2, "600 K": 8.9, "900 K": 13}, "doping_at_that_power_factor_per_cm3": {"300 K": 7e+20, "600 K": 1e+21, "900 K": 1e+21}, "seebeck_coefficient_at_that_power_factor_microvolt_per_K": {"300 K": 10, "600 K": 17, "900 K": 20}, "overlap_of_these_bands_eV": 1.41}, "structure": {"cell": {"a": 4.52, "c": 3.432}, "sites": [["Hf", "1a", 0, 0, 0], ["Be", "2c", "1/3", "2/3", 0], ["Be", "3g", 0.5, 0, 0.5]], "relaxed_in": "r²SCAN", "starting_structure": "a calculated one from the Materials Project"}, "ground_state": {"method": "r²SCAN", "program": "dft", "energy_above_hull_meV_per_atom": 0, "magnetic_order": "none"}, "notes_on_the_results": {"notes": ["The undoped crystal's own electrons and holes change the coefficient by 10 μV/K or more up to 10²¹ per cm³ at 300 K, up to 10²¹ at 600 K and up to 10²¹ at 900 K, and the second set's often at heavier doping and lower temperature too. Those values hang on the overlap, and on giving electrons and holes the same relaxation time. HSE06 gives these bands no gap.", "The bands have an overlap of 1.41 eV, against an overlap of 1.62 eV without spin–orbit coupling. A narrow gap or an overlap can change much with the method, and these results with it.", "Within 0.3 eV of their top, the valence bands have maxima at H (2 valleys) and at a point near k = (0.5, 0, 0.2) (6 valleys, 0.20 eV lower). Here k is in the reciprocal axes of the conventional cell. Valleys with a barrier of under 15 meV between them count as one.", "BoltzTraP2 interpolated the bands from 765 k-points that symmetry leaves distinct, and misses further points in and around the overlap by about 4 meV.", "If the real crystal has a gap, even HSE06 may leave it too narrow or closed, since the structure was relaxed without one, which can move the bonds that set it.", "The undoped values hang on the overlap, and the coefficient above all on the assumption that electrons and holes have the same relaxation time. At 300, 600 and 900 K the two sets disagree even in its sign, so the bands alone don't settle it.", "The highest power factor is sought among the dopings of 10¹⁷ to 10²¹ per cm³ that give the coefficient the carriers' own sign, and leave the Fermi level within 0.5 eV of the overlap. At 600 and 900 K it is still rising at one of those limits. At 300, 600 and 900 K its coefficient is under 100 μV/K in size, so the carriers' own conduction of heat would leave a poor thermoelectric."]}, "run_times": {"this_property": ["r²SCAN+SOC single point with band energies, 4 runs (6 atoms, 972 k-points): from 7 s (bands at 60 k-points) to 10 s (bands at 261 k-points) on 16 vCPUs (AMD EPYC), summing to 35 s.", "BoltzTraP2, band interpolation and Boltzmann transport (6 atoms, 7 bands, 765 irreducible k-points): 80 s on 4 vCPUs (AMD EPYC).", "BoltzTraP2, band interpolation and search for valleys (6 atoms, 7 bands, 765 irreducible k-points): 71 s on 4 vCPUs (AMD EPYC).", "Together these used 19 vCPU-minutes."]}}